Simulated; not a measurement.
{"formula": "Zr3Fe7B2", "space_group": "R-3m", "property": "orbital make-up of the electronic states", "method": {"name": "r²SCAN, with Löwdin's projections of the states", "program": "our DFT code", "known_error": "In our tests on 61 crystals, our DFT code and VASP agreed within 0.05 eV on a centre and 1 point on a share nine times in ten, but another choice of orbitals often changes a share by 10 to 60% of itself, and typically moves a centre by 0.1 eV, or by 0.3 for an early metal's d and 0.7 for a metal's p."}, "notes": ["Our DFT code projects the states on free atoms' orbitals, made orthogonal by Löwdin's method, and our own script averages over energy, so counts and shares are approximate.", "A shell's centre is the mean energy of the middle 80% of its filled states, over all its element's atoms, and its marks are the means around their 10% and 90% points. Its count includes its share of the bonds, so a formally empty shell has one too.", "Energies are from the Fermi level, and states are counted down to −12 eV, or −17 for Zr 4d and B 2p. A shell may have gaps between its marks, so its centre is a mean and needn't be a level. Weight in a distant band can pull a mark far out, and the centre too.", "Densities of states are of both spins, and are converged to about 5%, except beside narrow peaks and in dips. Those at the Fermi level are averaged over about 0.1 eV, so beside a steep edge they take in its tail.", "The rest of the states lies in shells that aren't named, such as most elements' outer s, or in no orbital, as between the atoms. Most metals' empty p shells aren't projected on, so their neighbours' counts and shares take in part of that weight.", "The remaining notes are on the crystal's structure and ground state.", "r²SCAN puts the magnetic metals Cr, Fe and Co too low in energy beside many of their compounds, so one that has been made can seem unstable, most of all where that element is among its competing phases.", "r²SCAN can give a metal moments that are too large, or that the real one lacks, and can choose the wrong order."], "structure": {"cell": {"a": 4.997, "c": 21.504}, "sites": [["Zr", "3a", 0, 0, 0], ["Zr", "6c", 0, 0, 0.1431], ["Fe", "3b", 0, 0, 0.5], ["Fe", "18h", 0.1672, 0.8328, 0.4053], ["B", "6c", 0, 0, 0.3325]], "relaxed_in": "r²SCAN", "starting_structure": "a calculated one from the Alexandria database"}, "values": {"filled_shells": {"Zr 4d": {"electrons_per_atom": 3.1, "centre_eV": -2.44, "lower_mark_eV": -4.8, "upper_mark_eV": -0.8}, "Fe 3d": {"electrons_per_atom": 6.7, "centre_eV": -2.75, "lower_mark_eV": -4.6, "upper_mark_eV": -1.1}, "B 2p": {"electrons_per_atom": 2.8, "centre_eV": -3.91, "lower_mark_eV": -6.4, "upper_mark_eV": -1.2}}, "states_at_the_fermi_level_per_eV_per_atom": 0.72, "mean_states_per_eV_per_atom_in_ranges_from_the_fermi_level": {"−1.5 to 0 eV": 0.85, "−0.3 to 0 eV": 0.5, "0 to 0.3 eV": 0.71, "0 to 1.5 eV": 0.95}, "shares_at_the_fermi_level_percent": {"Fe 3d": 59, "Zr 4d": 24, "B 2p": 6, "the rest": 12}, "states_at_the_fermi_level_per_eV_per_atom_of_its_element": {"Zr 4d": 0.68, "Fe 3d": 0.73, "B 2p": 0.24}}, "ground_state": {"method": "r²SCAN", "program": "our DFT code", "energy_above_hull_meV_per_atom": 110, "magnetic_order": "antiferromagnetic"}, "notes_on_the_results": {"notes": ["Within 1.5 eV of the Fermi level the density of states, per eV and atom and averaged over about 0.1 eV, is highest (2.10) at −1.40 eV. It stays above half of that from −1.88 to −1.07 eV, which reaches beyond those 1.5 eV. Within 1.5 eV of the Fermi level it is lowest (0.15) at −0.40 eV."]}, "run_times": {"this_property": ["Our DFT code, r²SCAN single point with density of states (24 atoms, 8×8×8 k-mesh, 15×15×15 k-mesh for the density of states, spin-polarised): 3.1 min on 16 vCPUs (AMD EPYC)."]}}